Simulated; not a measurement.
{"formula": "Y5IrIn4", "space_group": "P4/mmm", "property": "plasma frequency and Fermi velocity", "method": {"name": "r²SCAN", "program": "The DFT code and BoltzTraP2 26.3.1", "known_error": "In our tests on 28 metals, its plasma frequencies missed the measured ones by 13% in the median and were mostly too high, most of all in the magnets Fe and FeSn, at 1.7 and 2.6 times the measured."}, "notes": ["BoltzTraP2 interpolated the bands from 570 irreducible k-points. The sums over the Fermi surface are at 300 K, without spin–orbit coupling. The plasma frequency is Drude's, unscreened. All electrons are taken to have one mean free path λ, which isn't calculated. Correlations that make electrons heavier are left out.", "These are the figures of the magnetic order that is given, and can change much with that order."], "caution": "The crystal's structure or ground state is in some doubt; see the notes after the results.", "structure": {"cell": {"a": 3.463, "c": 21.005}, "sites": [["Y", "1a", 0, 0, 0], ["Y", "2g", 0, 0, 0.209], ["Y", "2g", 0, 0, 0.4208], ["Ir", "1d", 0.5, 0.5, 0.5], ["In", "2h", 0.5, 0.5, 0.1043], ["In", "2h", 0.5, 0.5, 0.3117]], "relaxed_in": "r²SCAN", "starting_structure": "a calculated one from the Alexandria database"}, "values": {"plasma_frequency_eV": 3.7, "rms_fermi_velocity_1e5_m_per_s": 5.31, "resistivity_times_mean_free_path_1e-16_ohm_m2": 20.7, "lowest_plasma_frequency_eV": 2.56, "highest_plasma_frequency_eV": 4.16, "resistivity_times_mean_free_path_along_best_axis_1e-16_ohm_m2": 16.9, "resistivity_times_mean_free_path_along_worst_axis_1e-16_ohm_m2": 38.1, "spin_polarisation_of_current_percent": -3}, "ground_state": {"method": "r²SCAN", "program": "dft", "energy_above_hull_meV_per_atom": 34, "magnetic_order": "ferrimagnetic", "kind_of_order_is_decided_in_this_method": false}, "notes_on_the_results": {"notes": ["The plasma frequency is 4.16 eV in the ab plane and 2.56 along c, with a root mean square of 3.70.", "The resistivity times λ is 16.9 × 10⁻¹⁶ Ω m² in the ab plane and 38.1 along c, with a harmonic mean of 20.7.", "The mean plasma frequency is 2.57 eV for the majority spin and 2.66 eV for the minority spin, which add in squares. In these sums the two spins have 0.24 and 0.22 states per eV and atom, with root-mean-square velocities of 5.12 and 5.52 × 10⁵ m/s. With one relaxation time, the current's spin polarisation is 3%, in favour of the minority spin.", "The remaining notes are on the crystal's structure and ground state.", "The magnetic order is undecided, since the lowest states are too close to rank with confidence. DFT often gives a metal weak moments that the real one lacks, so this one's may not be real."]}, "run_times": {"this_property": ["r²SCAN single point with band energies, 7 runs (10 atoms, 392 k-points, spin-polarised): from 22 s (bands at 56 k-points) to 48 s (bands at 320 k-points) on 16 vCPUs (AMD EPYC), summing to 4.3 min.", "BoltzTraP2, band interpolation and Boltzmann transport, 4 runs (10 atoms, 18 bands): from 6 s (56 irreducible k-points) to 12 s (570 irreducible k-points) on 4 vCPUs (AMD EPYC), summing to 32 s.", "Together these used 72 vCPU-minutes."]}}